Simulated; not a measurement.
{"formula": "Ag3CuI4", "space_group": "I-42m", "property": "effective masses", "method": {"name": "r²SCAN+rVV10 without spin–orbit coupling or phonons, as the bare bands' conductivity masses, averaged over each edge's carriers at 300 K", "program": "The DFT code and BoltzTraP2 26.3.1", "known_error": "In our tests against HSE06 with spin–orbit coupling, r²SCAN's mean masses were 8% off for the electrons of 12 semiconductors and 13% off for the holes of nine, which were mostly too light."}, "notes": ["A carrier's mass is the harmonic mean over directions.", "The distance to the next band is the least at one k-point, among the states within 0.1 eV of the edge.", "Spin–orbit coupling on its heavy atoms can change the masses markedly.", "Spin–orbit coupling splits a degenerate valence top, and can make the holes' density-of-states mass lighter.", "The remaining notes are on the crystal's structure and ground state.", "r²SCAN binds monovalent Cu in halides too weakly against divalent Cu and the metal, by 0.3 to 0.5 eV for each Cu atom in our tests against measurement. So it makes the real CuCl, CuBr and CuI unstable, and halides with less Cu too stable.", "r²SCAN+rVV10 puts Cu's and Ag's filled d levels too high, so such a compound's gap is typically 1 to 2 eV too narrow, and can close.", "With spin–orbit coupling a gap in r²SCAN+rVV10 is usually too narrow, so it needn't be nearer the real one than the gap without."], "structure": {"cell": {"a": 6.388, "c": 12.708}, "sites": [["Ag", "2a", 0, 0, 0], ["Ag", "4d", 0, 0.5, 0.25], ["Cu", "2b", 0, 0, 0.5], ["I", "8i", 0.2344, 0.2344, 0.382]], "relaxed_in": "r²SCAN+rVV10", "starting_structure": "a calculated one from the Alexandria database"}, "values": {"electron_mass_mₑ": 0.2, "electron_density_of_states_mass_mₑ": 0.19, "effective_density_of_conduction_states_at_300_K_per_cm3": 2.1e+18, "conduction_bottom_at": "Γ", "distance_to_the_next_conduction_band_eV": 1.83, "hole_mass_mₑ": 0.98, "hole_masses_by_direction_mₑ": {"in the ab plane": 0.98, "along c": 0.97}, "hole_density_of_states_mass_mₑ": 2.4, "effective_density_of_valence_states_at_300_K_per_cm3": 9.3e+19, "valence_top_at": "Γ", "distance_to_the_next_valence_band_eV": 0.0}, "ground_state": {"method": "r²SCAN+rVV10", "program": "dft", "energy_above_hull_meV_per_atom": 26, "magnetic_order": "none"}, "notes_on_the_results": {"notes": ["Three bands meet at the valence top, to within 5 meV."]}, "run_times": {"this_property": ["r²SCAN+rVV10 single point with band energies (8 atoms, 32 k-points, bands at 27 k-points): 24 s on 4 vCPUs (Intel Xeon).", "r²SCAN+rVV10 single point with band energies, 5 runs (8 atoms, 32 k-points): from 10 s (bands at 87 k-points) to 52 s (bands at 320 k-points) on 16 vCPUs (Intel Xeon), summing to 2.2 min.", "BoltzTraP2, band interpolation and Boltzmann transport (8 atoms, 4 bands, 412 irreducible k-points): 8 s on 4 vCPUs (Intel Xeon).", "Together these used 38 vCPU-minutes."]}}